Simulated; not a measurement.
{"formula": "Rb2AgNbS4", "space_group": "Fddd", "property": "point defect", "of": {"defect": "Nb vacancy"}, "method": {"name": "HSE06 supercell at one k-point, with the atoms held where r²SCAN+rVV10 left them after a search in PBEsol, and corrected for its size", "program": "VASP 6.6.1, with our DFT code for the band gap and the permittivities, and pydefect 0.10.1 for the correction"}, "notes": ["Charges from +3 to −5 were calculated, in a supercell of 48 atoms whose images lie 11.1 Å apart. There, at one mean-value k-point, away from Γ, VASP relaxed 61 defect structures with PBEsol, and then, with r²SCAN+rVV10, the best at each charge that the defect held. A relaxation stops, often at its first step in the second functional, once it is predicted to gain under 4 meV more in the first or 8 meV in the second, and that gain is counted. One that runs out of steps may have up to 50 meV left. The size correction (after Kumagai and Oba) uses a static permittivity of 5.6 to 7.9 by axis.", "At a charge of −3 or above, the vacancy's holes can bond the anions around it in many ways. So further starting structures brought those anions together, or moved one towards the empty site. The most promising new structures, if any, were also relaxed in r²SCAN+rVV10, and count where it finds them clearly lower. A still lower one isn't ruled out.", "Only the nearest neighbours are listed, so longer bonds may be left out.", "The remaining notes are on the crystal's structure and ground state.", "r²SCAN+rVV10 puts Cu's and Ag's filled d levels too high, so such a compound's gap is typically 0.6 to 1.1 eV too narrow, and can close."], "caution": "Some of these results are doubtful; see the notes after them.", "structure": {"origin_choice": 2, "cell": {"a": 5.906, "b": 13.459, "c": 23.266}, "sites": [["Rb", "16g", 0.125, 0.125, 0.4443], ["Ag", "8a", 0.125, 0.125, 0.125], ["Nb", "8b", 0.125, 0.125, 0.625], ["S", "32h", 0.0917, 0.2737, 0.9322]], "relaxed_in": "r²SCAN+rVV10", "starting_structure": "a measured one from the Crystallography Open Database"}, "values": {"host_band_gap_eV": 3.13, "stable_charges": [1, -1], "further_charges_may_be_stable": true, "transition_levels": [{"charges": "+1/-1", "above_valence_band_eV": 1.88, "below_conduction_band_eV": 1.25}]}, "ground_state": {"method": "r²SCAN+rVV10", "program": "our DFT code", "energy_above_hull_meV_per_atom": 0, "magnetic_order": "none"}, "notes_on_the_results": {"notes": ["VASP then ran HSE06 on five of the defect's structures and on the perfect cell, with the atoms held. Those are the states that were stable in r²SCAN or might become so, and the hybrid hasn't tested any other charge. The valence-band top is the perfect cell's highest level, moved by r²SCAN's step from its k-point to the true top, and the gap of 3.1 eV is HSE06's by our DFT code.", "As the Fermi level rises through the gap, the defect's charge goes from +1 to −1. (+1/−1) lies 1.88 eV above the valence-band top and 1.25 eV below the conduction-band bottom. It takes more than one electron at once, but there the charge 0 lies 0.01 eV higher, so near that a negative U isn't shown.", "Counting from the valence-band top, the study from r²SCAN+rVV10's energies, in the same gap, has (+1/0) at 1.63 eV; (0/−1) at 1.94 eV.", "At a charge of −1, its 4 nearest S (at first 2.29 Å away) move about 0.3 Å inwards, and 4 atoms have between them formed 2 S–S bonds of 2.12 Å. At a charge of +1, one S atom nearby moves 2.1 Å, and then has 2 S at 2.02 to 2.09 Å, while one other S atom moves 1.4 Å towards the site, and 4 atoms have between them formed 3 S–S bonds of 2.02 to 2.09 Å.", "The study in r²SCAN has these doubts, which the hybrid hasn't tested. With the Fermi level at the conduction-band bottom, Ag on Nb's site and a distant vacancy of Ag together cost 1.3 eV less, so there this vacancy may turn into such a pair.", "HSE06 often makes so wide a gap too narrow, by a few tenths of an eV or, in the widest, by over 2 eV, so levels may lie further from one edge or both than is given, and one just inside the true gap may be missed."], "on_the_method": {"known_error": "This sort of defect wasn't checked systematically, but donors' levels deeper than 0.1 eV were 0.3 eV from measured ones on average, and anion vacancies' 0.5 eV."}}, "run_times": {"this_property": ["Our DFT code, r²SCAN single point, 2 runs (16 atoms): 11 s (20 k-points) and 24 s (120 k-points) on 4 vCPUs (AMD EPYC).", "Our DFT code, r²SCAN single point with band energies (16 atoms, 20 k-points, bands at 64 k-points): 11 s on 16 vCPUs (AMD EPYC).", "Our DFT code, r²SCAN single point with band energies (16 atoms, 20 k-points, bands at 20 k-points): 22 s on 4 vCPUs (AMD EPYC).", "Our DFT code, HSE06 single point with band energies (16 atoms, 24 k-points, bands at 2 k-points): 3.4 min on 16 vCPUs (AMD EPYC).", "Our DFT code, r²SCAN single point with band energies (16 atoms, 75 k-points, bands at 4 k-points): 19 s on 4 vCPUs (AMD EPYC).", "Our DFT code, r²SCAN DFPT Γ-point phonons, permittivity and Born charges with their ground state (16 atoms, 40 k-points, further k-points of its own for the field's response): 55 s on 16 vCPUs (AMD EPYC).", "pydefect, finite-size charge corrections, 69 runs: 2 to 4 s each on 4 vCPUs, summing to 2.9 min.", "Its runs, timed or not, include those on the perfect crystal, and the semilocal search for the defect's structures."]}}